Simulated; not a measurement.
{"property": "formation energy and charge levels of a defect in a 2D semiconductor or insulator", "host": "monolayer InSe (GaSe type)", "formula": "InSe", "defect": "an adatom of Cu", "symbol": "Cu_ad", "series": ["Adatoms on monolayer InSe, with what is put in changing", "Monolayers with Cu as an adatom, with the host changing"], "method": "Plane-wave PAW DFT in our DFT code, on a free-standing monolayer that repeats only in its plane, with no symmetry and no vibrations. r²SCAN+rVV10 made 93 rough relaxations in a cell of 36 sites at one k-point, from different sites, remade bonds, random moves and net spins, and from the lowest neutral shapes among 120 relaxations in the learned potential PET-MAD and in another. r²SCAN+rVV10 relaxed the lowest few at each charge in the main cell of 144 sites at Γ, and HSE06, which has no dispersion here, relaxed the lowest few of those, and each charge's shape at the next. r²SCAN+rVV10 also tried HSE06's lowest. rev-vdW-DF2 relaxed only r²SCAN+rVV10's lowest, or failing that HSE06's. Each of these three functionals has its own lattice, which is held. Forces were brought under 0.025 eV/Å. The charges from −2 to +2 were tried. The screened hybrid is a single point on HSE06's structure. It is r²SCAN with a share of exact exchange that follows the sheet's calculated screening, from 14% at short range to 100% at long range. Spin–orbit coupling is only in the values that name it, which are single points with any moment along the normal. Each listed charge's lowest state in the main cell was tested by our DFT code's search for lower electronic states. A charged cell is corrected to a lone defect by our own form of the dielectric-slab correction (after Komsa and others, Phys. Rev. X 4, 031044), with r²SCAN+rVV10's static polarisabilities and the far atoms' potentials.", "lab_check_and_known_error": "This kind missed its lab check for levels, sites and ionisation energies, and passed it for the type of doping. The levels were measured by tunnelling in Mo and W dichalcogenides on substrates, while these sheets are free, and are themselves uncertain by 0.1 to 0.35 eV. With spin–orbit shifts added, HSE06's one-electron levels missed 21 measured depths by 0.30 eV on average (14% of the gap, against a mark of 10%), mostly by being shallower, and ordered 87% of clearly different pairs rightly. Its charge transition levels missed 12 by 0.29 eV (15%), the screened hybrid's by 0.27 (14%), and both ordered only 55% rightly. HSE06 had the measured type of doping in 24 of 26 cases, and the site, shape or spin in 10 of 14, some of them measured on thicker crystals, and two hosts' ionisation energies missed by 3% on average. Before doubtful measurements were set aside those were 25 of 29, 10 of 15 and, for three hosts, 6%. No formation energy was checked against a measurement. In r²SCAN+rVV10, and mostly in Mo and W dichalcogenides, a cell about twice as large moved formation energies and levels by 0.02 eV on average (under 1% of the mean energy or gap), though a shallow carrier's can move by 0.2. In that functional VASP repeated 49 formation energies to 0.02 eV on average (0.7% of their mean size), and 99 levels to under 0.01 eV (0.3% of the gap). In 59 cases from across this kind, a search with three times the starts found an HSE06 state that was over 0.1 eV lower (4% of a typical gap) at 10 of 195 charges, by up to 0.85 eV, though at none in a Mo or W dichalcogenide.", "definitions": "A defect counts as named while its guests stay near their sites and no other atom leaves its own by most of a bond. Other defects of the same atoms, such as swaps, weren't searched in full. Charge transition levels are thermodynamic, between the lowest shapes and spins found at each charge, and include the weakly screened energy of charging a sheet in vacuum. Of the band gaps, only the screened hybrid's and G₀W₀'s have that energy too, so a level just beyond another method's edge (a negative depth) can be inside a free sheet's gap. The screened hybrid's depths can be a few tenths of an eV too large, as its gap is mostly wider than G₀W₀'s and lacks spin–orbit coupling. A substrate or a dielectric would narrow the gap, and make donors and acceptors shallower. A carrier spreads over the cell if its mean weight on the outer half of the atoms is over 60% of that on all. A charge that is only such a carrier isn't counted, and a method that doesn't hold a charge has no value for its levels. A defect that is positive at mid-gap acts as a donor, and one that is negative as an acceptor, while a neutral one may still be a deep trap. There two charges are given where a level lies within 0.1 eV, and a neutral defect's spread carrier counts as given up. The screening length is 2π times the in-plane polarisability. One-electron levels are Kohn–Sham eigenvalues above that method's valence band, aligned by the far atoms with no charge correction. They're among the ten bands on either side of the last filled one, less those that spread over the cell. Without spin or spin–orbit coupling each holds two electrons. HSE06's solid reservoirs have r²SCAN+rVV10's cells, which are scaled to its own minimum unless they hold layers, chains or molecules. In a limit that is rich in one of the host's elements, the monolayer sets the other's, and no further compound is considered. A method in which the monolayer is unstable against its elements has no such limits. Heights count from the bent sheet, and nearest atoms are in Å from the defect's middle, with z along the normal. Moments are Hirshfeld's. A small v is a vacancy.", "notes": ["In HSE06 neutral Cu_ad is metastable, since a separate search found the same atom 0.26 eV lower inside the layer. No barrier between them was calculated.", "Cu_ad(-1) is counted, in r²SCAN+rVV10 and the runs that start from it, with another shape. There: One In lies 0.51 Å from the sheet's middle plane, with 1 Cu at 2.62 Å, 5 In at 2.76, 3.11 (×2) and 3.38 (×2) Å and 2 Se at 2.99 Å. One Cu lies 1.21 Å outwards and 0.16 Å sideways from a site of In, with 3 Se at 2.31 and 2.40 (×2) Å and 1 In at 2.62 Å. From it, that site's other neighbours are 1 In at 4.15 Å.", "At the charge +2, r²SCAN+rVV10 didn't hold a further hole at the defect.", "In r²SCAN+rVV10 the level to the charge -2 lies well inside the conduction band, and isn't listed."], "host_values": {"lattice_constants_Å": {"HSE06": [4.039], "r²SCAN+rVV10": [4.007], "rev-vdW-DF2": [4.049]}, "bonds_in_HSE06_Å": {"In–Se": [2.65], "In–In": [2.8]}, "band_gap_eV": {"HSE06": 2.27, "screened hybrid": 3.18, "r²SCAN+rVV10": 2.07, "rev-vdW-DF2": 1.46, "r²SCAN+rVV10 with spin–orbit coupling": 2.05, "G₀W₀ from r²SCAN, on HSE06's structure": 3.02}, "valence_band_from_the_vacuum_eV": {"HSE06": -6.43, "screened hybrid": -6.95, "r²SCAN+rVV10": -6.27, "rev-vdW-DF2": -6.16, "r²SCAN+rVV10 with spin–orbit coupling": -6.24}, "static_screening_length_in_r²SCAN+rVV10_Å": 40.1, "carriers_trapped_by_the_perfect_sheet": {"about": "In the same cells and methods, the sheet with no defect was searched for a pair of holes or of electrons that traps itself, from joined atoms and broken bonds, and in HSE06 for a single carrier, from a few distortions. A positive depth means that they are lower trapped than in the band, and a negative one that the state is metastable. No barrier to trapping was calculated, and none of this was checked against a measurement.", "states": [{"carriers": "a hole", "structure_in_HSE06": "No bond is made or broken. The largest moment is 0.09 μB, on Se.", "transition": "(+1/0)", "above_the_valence_band_eV": {"HSE06": -0.24, "screened hybrid": 0.2}}, {"carriers": "two holes", "structure_in_HSE06": "One In lies 1.09 Å outwards from a site of In, with 3 Se at 2.52 Å. One In lies 1.09 Å outwards from a site of In, with 3 Se at 2.52 Å. Those two sites are 2.80 Å apart, one above the other.", "transition": "(+2/0)", "above_the_valence_band_eV": {"HSE06": -0.41, "screened hybrid": -0.05, "r²SCAN+rVV10": -0.74}}]}, "formation_energy_eV_per_formula_unit": {"HSE06": -1.29, "r²SCAN+rVV10": -1.2, "rev-vdW-DF2": -0.89}}, "formation_energy_when_neutral_eV": {"caution": "Some of these results are doubtful; see the notes after them.", "from fcc Cu": {"HSE06": 1.96, "r²SCAN+rVV10": 2.28, "rev-vdW-DF2": 2.02}, "notes_on_the_results": {"caution": ["In HSE06 the neutral adatom has moved one of the sheet's atoms 1.4 Å off its site, so this isn't a plain adatom's value."]}}, "energy_released_as_the_free_neutral_atom_joins_the_sheet_eV": {"HSE06": 1.12, "r²SCAN+rVV10": 1.85, "rev-vdW-DF2": 1.58}, "charge_with_the_Fermi_level_at_mid_gap": {"HSE06": "+1", "screened hybrid": "+1", "r²SCAN+rVV10": "+1", "rev-vdW-DF2": "+1"}, "charges_stable_within_the_gap": {"HSE06": [1, 0, -1], "screened hybrid": [1, 0, -1]}, "charge_transition_levels": [{"transition": "(+1/0)", "caution": "Some of these results are doubtful; see the notes after them.", "from_the_vacuum_eV": {"HSE06": -4.65, "screened hybrid": -4.72, "r²SCAN+rVV10": -4.69, "rev-vdW-DF2": -4.88, "r²SCAN+rVV10 with spin–orbit coupling": -4.69}, "above_the_valence_band_eV": {"HSE06": 1.78, "screened hybrid": 2.23, "r²SCAN+rVV10": 1.58, "rev-vdW-DF2": 1.28, "r²SCAN+rVV10 with spin–orbit coupling": 1.55}, "below_the_conduction_band_eV": {"HSE06": 0.48, "screened hybrid": 0.95, "r²SCAN+rVV10": 0.49, "rev-vdW-DF2": 0.19, "r²SCAN+rVV10 with spin–orbit coupling": 0.49}, "notes_on_the_results": {"caution": ["In HSE06 the neutral adatom has moved one of the sheet's atoms 1.4 Å off its site, so this level may join two forms."]}}, {"transition": "(0/-1)", "caution": "Some of these results are doubtful; see the notes after them.", "from_the_vacuum_eV": {"HSE06": -4.44, "screened hybrid": -4.49, "r²SCAN+rVV10": -4.5, "rev-vdW-DF2": -4.72, "r²SCAN+rVV10 with spin–orbit coupling": -4.5}, "above_the_valence_band_eV": {"HSE06": 1.99, "screened hybrid": 2.46, "r²SCAN+rVV10": 1.77, "rev-vdW-DF2": 1.44, "r²SCAN+rVV10 with spin–orbit coupling": 1.74}, "below_the_conduction_band_eV": {"HSE06": 0.28, "screened hybrid": 0.72, "r²SCAN+rVV10": 0.3, "rev-vdW-DF2": 0.02, "r²SCAN+rVV10 with spin–orbit coupling": 0.3}, "notes_on_the_results": {"caution": ["In HSE06 the neutral adatom has moved one of the sheet's atoms 1.4 Å off its site, so this isn't a plain adatom's value. At the charge -1, r²SCAN+rVV10 has another shape or spin than HSE06, and rev-vdW-DF2 starts from that."]}}], "agreement_of_the_methods": "HSE06, r²SCAN+rVV10 and rev-vdW-DF2 agree on the sign of the formation energy from the elements, and span 0.32 eV, or 14% of the largest. HSE06, screened hybrid, r²SCAN+rVV10 and rev-vdW-DF2 agree on its charge at mid-gap. From the vacuum, the 4 functionals' (+1/0) levels span 0.23 eV, or 10% of HSE06's gap. From the vacuum, the 4 functionals' (0/-1) levels span 0.28 eV, or 12% of HSE06's gap.", "states": [{"charge": 1, "method": "HSE06", "net_spin_μB": 0, "structure": "One Cu lies 0.43 Å beyond the sheet's outer plane of atoms, in a hollow, with 3 Se at 2.40 Å and 3 In at 2.96 Å.", "Bader_charges_e": ["Cu +0.38"], "one_electron_levels_in_the_gap_eV": {"HSE06": [], "r²SCAN+rVV10 with spin–orbit coupling": []}, "charge_correction_eV": 0.69, "nearest_atoms": ["Cu 0.00 0.00 3.04", "Se -2.05 1.18 2.62", "Se 0.00 -2.37 2.62", "Se 2.05 1.18 2.62", "In -2.10 -1.21 1.33", "In 2.10 -1.21 1.33", "In 0.00 2.42 1.33"], "next_states_found": [{"higher_by_eV": {"HSE06": 0.13}, "net_spin_μB": 0, "structure": "One Cu lies 1.05 Å beyond the sheet's outer plane of atoms, in line with a site of In along the normal, with 3 Se at 2.48 Å and 1 In at 2.65 Å."}]}, {"charge": 0, "method": "HSE06", "net_spin_μB": 1, "structure": "One In lies 0.71 Å inwards and 1.17 Å sideways from a site of In, with 1 Cu at 2.65 Å, 3 In at 2.77 and 3.23 (×2) Å and 2 Se at 2.82 Å. From it, that site's other neighbours are 1 Se at 4.42 Å. One Cu lies 1.50 Å outwards and 0.27 Å sideways from a site of In, with 3 Se at 2.32 and 2.46 (×2) Å and 1 In at 2.65 Å.", "largest_moments_μB": ["In 0.28", "In 0.13", "Se 0.08", "In 0.06", "In 0.06"], "Bader_charges_e": ["In +0.39", "Cu +0.34"], "one_electron_levels_in_the_gap_eV": {"HSE06": ["1.26: up, filled, 62% on In, 37% on Se", "2.06: down, empty, 60% on In, 39% on Se"], "r²SCAN+rVV10 with spin–orbit coupling": ["0.03 (×2): filled", "1.09: filled", "1.65: empty"]}, "nearest_atoms": ["In 0.75 0.43 0.64", "Cu -0.49 -0.28 2.86", "Se -2.50 -1.44 2.97", "Se -0.25 2.15 2.63", "Se 1.74 -1.29 2.63", "In -0.31 -0.18 -1.84", "In 3.85 -0.13 1.39", "In 1.82 3.40 1.39", "In 3.77 -0.16 -1.44", "In 1.74 3.35 -1.44", "In -4.24 -0.19 1.49", "In -2.29 -3.58 1.49", "In -2.28 3.31 1.36", "In 1.73 -3.63 1.36", "Se 1.85 -1.37 -2.83", "Se -0.26 2.29 -2.83", "Se 3.83 2.21 2.64"], "next_states_found": [{"higher_by_eV": {"HSE06": 0.04}, "net_spin_μB": 1, "structure": "One In lies 0.52 Å inwards and 1.09 Å sideways from a site of In, with 2 Se at 2.68 and 2.92 Å, 1 Cu at 2.71 Å and 3 In at 2.78, 3.20 and 3.30 Å. From it, that site's other neighbours are 1 Se at 4.36 Å. One Cu lies 1.45 Å outwards and 0.96 Å sideways from a site of In, with 2 Se at 2.26 and 2.29 Å and 1 In at 2.71 Å."}, {"higher_by_eV": {"HSE06": 0.07}, "net_spin_μB": 1, "structure": "One Cu lies 0.45 Å beyond the sheet's outer plane of atoms, in a hollow, with 3 Se at 2.41 Å and 3 In at 2.97 Å."}]}, {"charge": -1, "method": "HSE06", "net_spin_μB": 0, "structure": "One In lies 1.21 Å sideways from a site of In, with 2 Se at 2.71 and 2.73 Å, 2 In at 2.82 Å and 1 Cu at 2.84 Å. From it, that site's other neighbours are 1 Se at 4.56 Å. One Cu lies 1.68 Å outwards and 1.39 Å sideways from a site of In, with 2 Se at 2.24 Å and 2 In at 2.84 and 3.25 Å. Of the host's atoms, these have drawn apart: In–Se from 2.65 to 3.72 Å. The sheet bends by 0.3 Å across the cell.", "Bader_charges_e": ["In +0.48", "Cu +0.26"], "one_electron_levels_in_the_gap_eV": {"HSE06": ["0.03: filled, 65% on Se, 34% on In", "0.09: filled, 65% on Se, 34% on In", "1.16: filled, 56% on In, 40% on Se"], "r²SCAN+rVV10 with spin–orbit coupling": ["0.05 (×4): filled", "0.09 (×2): filled", "0.21 (×2): filled", "0.25 (×2): filled", "1.21 (×2): filled"]}, "charge_correction_eV": 0.67, "nearest_atoms": ["In -0.01 -1.09 1.49", "Cu 0.48 1.06 3.29", "Se 1.79 -0.74 3.52", "Se -0.49 3.08 3.27", "In -0.35 -0.02 -1.09", "Se -2.41 -1.32 2.75", "In 1.23 -3.60 1.20", "In 1.53 3.68 1.69", "Se 3.66 2.53 2.81", "In 3.52 0.10 1.74", "In -2.51 -3.62 1.46", "In -4.36 -0.03 1.52", "Se -0.56 -4.90 2.68", "In -2.45 3.56 1.61"], "next_states_found": [{"higher_by_eV": {"HSE06": 0.0}, "net_spin_μB": 0, "structure": "One In lies 0.53 Å from the sheet's middle plane, with 1 Cu at 2.70 Å, 3 In at 2.78 and 3.13 (×2) Å and 2 Se at 2.98 Å. One Cu lies 1.27 Å outwards and 0.20 Å sideways from a site of In, with 3 Se at 2.34 and 2.45 (×2) Å and 1 In at 2.70 Å. From it, that site's other neighbours are 1 In at 4.26 Å."}]}], "lowest_neutral_shapes_of_the_search": [{"method": "r²SCAN+rVV10, roughly, in the small cell", "above_the_lowest_eV": 0.0, "net_spin_μB": 1, "structure": "One In lies 0.73 Å inwards and 1.19 Å sideways from a site of In, with 1 Cu at 2.58 Å, 3 In at 2.77 and 3.20 (×2) Å and 2 Se at 2.88 Å. From it, that site's other neighbours are 1 Se at 4.33 Å. One Cu lies 1.43 Å outwards and 0.22 Å sideways from a site of In, with 3 Se at 2.29 and 2.42 (×2) Å and 1 In at 2.58 Å."}, {"method": "r²SCAN+rVV10, roughly, in the small cell", "above_the_lowest_eV": 0.08, "net_spin_μB": 1, "structure": "One In lies 0.51 Å inwards and 1.02 Å sideways from a site of In, with 1 Cu at 2.60 Å, 2 Se at 2.69 and 2.97 Å and 3 In at 2.77, 3.18 and 3.27 Å. From it, that site's other neighbours are 1 Se at 4.20 Å. One Cu lies 1.41 Å outwards and 0.93 Å sideways from a site of In, with 2 Se at 2.24 and 2.27 Å and 1 In at 2.60 Å."}, {"method": "r²SCAN+rVV10, roughly, in the small cell", "above_the_lowest_eV": 0.17, "net_spin_μB": 1, "structure": "One Cu lies 0.40 Å beyond the sheet's outer plane of atoms, in a hollow, with 2 Se at 2.27 and 2.29 Å and 2 In at 2.51 and 3.24 Å. Of the host's atoms, these have drawn apart: In–Se from 2.64 to 3.28 Å and In–Se from 2.64 to 3.59 Å."}, {"method": "r²SCAN+rVV10, roughly, in the small cell", "above_the_lowest_eV": 0.18, "net_spin_μB": 1, "structure": "One Cu lies 0.27 Å beyond the sheet's outer plane of atoms, in a hollow, with 3 Se at 2.37 (×2) and 2.38 Å and 3 In at 2.71, 2.81 and 2.94 Å."}], "run_times": ["r²SCAN+rVV10 single point in our DFT code (36 atoms): 12 s on 4 vCPUs (AMD EPYC).", "r²SCAN+rVV10 rough relaxations of the search, up to eight in turn, in our DFT code, 15 runs (37 atoms): 219 to 11,792 s each on 4 vCPUs (AMD EPYC, Intel Xeon).", "relaxations with a learned potential, and not DFT (37 atoms): 15 s on one shared H100.", "relaxations with the learned potential PET-MAD, and not DFT (37 atoms): 63 s on 16 vCPUs (Intel Xeon).", "r²SCAN+rVV10 single point in our DFT code, 5 runs (144 to 145 atoms): 79 to 410 s each on 16 vCPUs (AMD EPYC, Intel Xeon).", "r²SCAN+rVV10 relaxation in our DFT code, 15 runs (145 atoms): 241 to 1,221 s each on 16 vCPUs (AMD EPYC, Intel Xeon, Intel Xeon 6975P-C, Intel Xeon Platinum 8488C).", "HSE06 single point in our DFT code (144 atoms): 15 s on one H200.", "HSE06 relaxation in our DFT code, 5 runs (145 atoms): 611 to 1,918 s each on 16 vCPUs (AMD EPYC, AMD EPYC 9755, Intel Xeon).", "r²SCAN+rVV10 relaxation in our DFT code, in which at least one calculation stopped for want of memory (145 atoms): 796 s on 16 vCPUs (AMD EPYC).", "r²SCAN+rVV10 relaxation in our DFT code (145 atoms): 42 s on one H100.", "HSE06 relaxation in our DFT code, 5 runs (145 atoms): 18 to 37 s each on one H100.", "HSE06 search for a lower electronic state in our DFT code, 5 runs (145 atoms): 55 to 73 s each on one H100.", "r²SCAN+rVV10 search for a lower electronic state in our DFT code, 3 runs (145 atoms): 742 to 1,068 s each on 16 vCPUs (AMD EPYC, Intel Xeon).", "screened hybrid single point in our DFT code (144 atoms): 53 s on one H200.", "screened hybrid single point with a search for a lower electronic state in our DFT code, 3 runs (145 atoms): 80 to 189 s each on one H100.", "rev-vdW-DF2 single point in our DFT code (144 atoms): 48 s on 16 vCPUs (AMD EPYC).", "rev-vdW-DF2 relaxation with a search for a lower electronic state in our DFT code, 3 runs (145 atoms): 226 to 303 s each on 16 vCPUs (AMD EPYC, Intel Xeon).", "r²SCAN+rVV10 spin–orbit single point in our DFT code (144 atoms): 18 s on one H200.", "r²SCAN+rVV10 spin–orbit single point with a search for a lower electronic state in our DFT code, 3 runs (145 atoms): 34 to 54 s each on one H100.", "r²SCAN+rVV10 search for a lower electronic state in our DFT code, in which at least one calculation stopped for want of memory (145 atoms): 1,040 s on 16 vCPUs (Intel Xeon).", "r²SCAN+rVV10 search for a lower electronic state in our DFT code (145 atoms): 24 s on one H100."]}